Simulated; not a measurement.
{"material": "A free film of polar orthorhombic (Pca2₁) ZrO2 with (101) faces, 8 layers of cations thick, at its crystal's own lattice, with 1 × (NH2⁻ added on the polarisation's positive face and H⁺ added on its negative one) in the cell", "series": ["A free film of polar orthorhombic (Pca2₁) ZrO2 with (101) faces, 8 layers of cations thick, at its crystal's own lattice. What changes is what cancels the polarisation's bound charge.", "A free film of a compound in the phase polar orthorhombic (Pca2₁) with (101) faces, 8 layers of cations thick, at its crystal's own lattice, with 1 × (NH2⁻ added on the polarisation's positive face and H⁺ added on its negative one) in the cell. What changes is the compound."], "method": "Plane-wave PAW DFT in VASP 6.6.1, with static nuclei and a 600 eV cutoff, on a neutral periodic film of Zr16O32H3N with 14 Å of vacuum and a dipole correction. It was cut from the crystal's r²SCAN+rVV10 structure (indexed on a cell of 5.273, 5.062 and 5.085 Å at 90.0°, 90.0° and 90.0°), with a face of 5.062 × 7.325 Å at 90.0°. Energies are on a 2×1 k-mesh that is shifted off Γ. Levels are on a 2×2 one with Γ, which can miss a band's edge, and so are HSE06's energies, as differences from r²SCAN+rVV10's. One-shot HSE06 is HSE06's energy and levels on r²SCAN+rVV10's orbitals, without self-consistency. There is no vibrational energy, substrate or electrode. The learned potential PET-MAD, with an electrostatic term of ours, relaxed 824 arrangements of a face on 1 cut of the crystal, with the inside held, and then 48 whole films. With its steps, r²SCAN+rVV10 relaxed 3 structures, and this is the lowest that keeps the phase. The others ended +0.04 and +0.11 eV from it. No larger cell was searched, and no other phase unless the film fell into it. Every atom was free, with no symmetry. The other functionals' values are single points on that structure and on its crystal's. By our own marks, a film keeps its phase if at most a twentieth of its middle layers' bonds break, as few are new, and as vectors they lie within 0.35 Å of the crystal's on average. A bond that moves by over 1.2 Å counts as broken.", "known_errors": ["We have no measured energy for this sort of ending.", "The crystals' ionisation energies in HSE06, one-shot or self-consistent, against 9 from photoemission on oxides and GaN: 7% off on average (our mark is 10%), and 3 are too large in size; the changes between them are 71% off (mark 50%), and 24 of 27 go the right way. This missed our marks.", "A search with twice the effort, from another seed, found a lower form, by over 0.02 J/m², in 3 of 34 films with an ending or moved ions that keep their phase. The largest gain was 0.09 J/m², or 8% of their mean surface energy.", "The records give the forms so found, but a film with no such start may have missed as much.", "With hydrogen on the faces, the levels depend on which of several nearly tied arrangements is lowest. In 33 of our first 94 watered films with several forms, those within 0.1 eV of each other differed by over 0.5 eV in the vacuum's step, and by up to 1.9 eV, or 30% of an ionisation energy.", "In PBEsol, Quantum ESPRESSO's energies for each area differ from VASP's by 1.1% on average, in 82 of our bare films.", "On average over the 319 of our bare ZrO2 films that had both, one-shot HSE06 differs from self-consistent HSE06 by 0.2% in the energy for each area, +0.05 eV (+0.6%) in the ionisation energy and +0.12 eV (+2.4%) in the gap."], "doubts": ["Some of these results are doubtful; see the notes after them."], "thickness_at_the_crystal's_density_nm": 1.46, "r²SCAN+rVV10_phase": "Of the 81 bonds that its middle has as cut, it has broken 0, and it has made 0 new. As vectors they lie 0.11 Å from the crystal's. The coordination there is 6.7. So it keeps its phase.", "energies": {"about": "The film's energy over that of its crystal and the gases, for the area of its two faces, so it's their mean. The cell takes up 1 NH3, as free molecules at 0 K.", "surface_energy_J_per_m2": {"r²SCAN+rVV10": 1.552, "r²SCAN": 1.36, "PBEsol": 1.285, "LDA": 1.446, "one-shot HSE06": 1.303, "HSE06": 1.302, "spread_as_percent_of_the_main_value": 17}, "the_compound's_usual_phase": "monoclinic (P2₁/c)", "the_film's_energy_over_that_phase's_crystal_and_the_gases_meV_per_cation": {"r²SCAN+rVV10": 483.7, "r²SCAN": 443.5, "PBEsol": 424.1, "LDA": 458.6, "one-shot HSE06": 439.4, "HSE06": 439.4}, "its_own_crystal's_part_of_that_meV_per_cation": {"r²SCAN+rVV10": 34.8, "r²SCAN": 50.0, "PBEsol": 52.3, "LDA": 40.1, "one-shot HSE06": 62.4, "HSE06": 62.7}, "energy_of_the_change_from_the_bare_film_eV": {"for": "each pair of charges", "r²SCAN+rVV10": -2.736, "r²SCAN": -2.503, "PBEsol": -2.307, "LDA": -2.667, "one-shot HSE06": -2.208, "HSE06": -2.202, "methods_agree_on_the_sign": "yes"}}, "r²SCAN+rVV10_stress": {"about": "The film's stress beyond its crystal's, as the mean of its two faces. It's positive where a face would shrink, and x is along the cell's first axis.", "surface_stress_N_per_m": {"xx": 0.28, "yy": 4.72, "xy": -1.07}}, "r²SCAN+rVV10_polarisation": {"the_crystal's_bound_charge_by_formal_charges": "0.91 e on each face of the cell (39 μC/cm²), positive on the bottom", "opposite_charge_of_the_moved_ions_e": 1, "cations'_mean_shift_against_the_anions_along_x_y_and_the_normal_A": {"in_the_crystal": [0.0, -0.201, -0.208], "in_the_film's_middle": [0.004, -0.22, -0.235]}, "about_that_shift": "The film's is the crystal's, plus the mean change in each middle cation's offset from the centre of the 8 anions that are its nearest in the unstrained crystal.", "that_shift_in_the_middle_along_the_crystal's_as_percent_of_it": 111}, "levels_eV": {"the_top's_vacuum_over_the_bottom's": {"r²SCAN+rVV10": -0.17, "r²SCAN": -0.18, "PBEsol": -0.13, "LDA": -0.1, "HSE06": -0.25}, "about_the_edges": "Against the vacuum beside each face. The film's own edges are its last filled and first empty levels, wherever in the film they lie. The crystal's edges are those of the bulk, placed by the mean potential at the middle layers' cations, so they leave out surface states and confinement.", "the_film's_own_edges": {"r²SCAN+rVV10": {"top": {"ionisation_energy": 5.95, "electron_affinity": 2.03}, "bottom": {"ionisation_energy": 6.13, "electron_affinity": 2.21}, "gap": 3.93}, "one-shot HSE06": {"top": {"ionisation_energy": 6.65, "electron_affinity": 1.59}, "bottom": {"ionisation_energy": 6.83, "electron_affinity": 1.77}, "gap": 5.05}, "HSE06": {"top": {"ionisation_energy": 6.53, "electron_affinity": 1.63}, "bottom": {"ionisation_energy": 6.78, "electron_affinity": 1.87}, "gap": 4.91}}, "the_crystal's_edges": {"r²SCAN+rVV10": {"top": {"ionisation_energy": 6.17, "electron_affinity": 1.79}, "bottom": {"ionisation_energy": 6.35, "electron_affinity": 1.96}, "gap": 4.38}, "one-shot HSE06": {"top": {"ionisation_energy": 6.91, "electron_affinity": 1.31}, "bottom": {"ionisation_energy": 7.09, "electron_affinity": 1.49}, "gap": 5.6}, "HSE06": {"top": {"ionisation_energy": 6.8, "electron_affinity": 1.3}, "bottom": {"ionisation_energy": 7.05, "electron_affinity": 1.55}, "gap": 5.5}}, "change_in_the_crystal's_ionisation_energy_from_the_bare_film_as_the_faces'_mean": {"r²SCAN+rVV10": -0.53, "one-shot HSE06": -0.53, "HSE06": -0.57, "methods_agree_on_the_sign": "yes"}}, "r²SCAN+rVV10_structure": {"about": "Coordinations are Hoppe's effective ones, with their weighted bond lengths. An anion's charge is Bader's, with its hydrogens'. A face's anions are those down to 1.2 Å under its outer layer of cations.", "space_group_within_0.05_A": "P1", "its_cut_leaves_two_like_faces": false, "the_crystal": {"coordination": 6.8, "bond_A": 2.148, "bader_charge_e": 2.68, "anions": ["4 O on 3 cations at 2.12 Å, -1.33 e", "4 O on 4 cations at 2.19 Å, -1.35 e"]}, "layers_of_cations_from_the_top": {"coordination": [5.0, 6.4, 6.8, 6.7, 6.7, 6.8, 6.4, 5.3], "bond_A": [2.078, 2.14, 2.148, 2.149, 2.15, 2.157, 2.17, 2.093], "bader_charge_e": [2.61, 2.68, 2.68, 2.68, 2.68, 2.68, 2.65, 2.6]}, "spacings_between_them_A": [1.637, 1.926, 1.799, 1.836, 1.834, 1.866, 1.666], "their_changes_from_the_crystal's_percent": [-10.5, 5.2, -1.7, 0.3, 0.2, 1.9, -9.0], "each_face's_anions_and_any_foreign_ones_inside": {"top": ["1 O on 2 cations at 1.98 Å, -1.25 e", "3 O on 3 cations at 2.15 Å, -1.32 e", "1 OH on 2 cations at 2.25 Å, -0.72 e"], "bottom": ["1 NH2 on 2 cations at 2.34 Å, -0.63 e", "2 O on 2 cations at 2.04 Å, -1.30 e", "2 O on 3 cations at 2.14 Å, -1.33 e"]}, "cell_A": [[5.062, 0.0, 0.0], [0.0, 7.325, 0.0], [0.0, 0.0, 29.1]], "fractional_positions": {"H": "0.0912 0.9693 0.7597; 0.7537 0.0185 0.2544; 0.8359 0.2267 0.2403", "O": "0.9001 0.9712 0.7576; 0.5689 0.4699 0.7291; 0.0649 0.6004 0.7219; 0.4667 0.9943 0.7205; 0.0628 0.2235 0.6911; 0.4593 0.7280 0.6626; 0.9246 0.8533 0.6607; 0.5279 0.2496 0.6581; 0.9309 0.4882 0.6276; 0.5402 0.9880 0.6002; 0.0706 0.1124 0.5978; 0.4656 0.5067 0.5951; 0.0712 0.7487 0.5648; 0.4597 0.2469 0.5368; 0.9259 0.3734 0.5344; 0.5360 0.7653 0.5329; 0.9201 0.0103 0.5035; 0.5409 0.5041 0.4739; 0.0760 0.6371 0.4726; 0.4577 0.0256 0.4694; 0.0870 0.2689 0.4419; 0.4588 0.7696 0.4121; 0.9187 0.9076 0.4116; 0.5477 0.2797 0.4034; 0.9175 0.5369 0.3820; 0.0754 0.1885 0.3501; 0.4470 0.5545 0.3454; 0.5392 0.0222 0.3425; 0.0818 0.8300 0.3237; 0.8679 0.5189 0.2907; 0.3877 0.3161 0.2797; 0.3850 0.8170 0.2555", "Zr": "0.7150 0.2155 0.7207; 0.7383 0.7417 0.7176; 0.2539 0.4786 0.6694; 0.2703 0.9999 0.6565; 0.7305 0.7281 0.6009; 0.7326 0.2647 0.5926; 0.2644 0.9907 0.5387; 0.2671 0.5203 0.5312; 0.7336 0.2467 0.4745; 0.7322 0.7817 0.4692; 0.2697 0.5033 0.4142; 0.2710 0.0454 0.4035; 0.7463 0.7651 0.3558; 0.7258 0.3094 0.3336; 0.2538 0.0491 0.2886; 0.2434 0.5886 0.2864", "N": "0.8609 0.1295 0.2648"}}, "notes_on_the_results": {"doubts": ["The bare film that its change counts from is only metastable, 0.24 J/m² over one that has left the phase, in r²SCAN+rVV10."]}, "run_times": ["a crystal's r²SCAN+rVV10 relaxation in VASP, with steps from PET-MAD, 2 runs (12 atoms): 274 to 1,361 s each on 16 vCPUs (AMD EPYC).", "a search of the faces with the learned potential PET-MAD, 5 runs (48 to 52 atoms): 233 to 697 s each on 16 vCPUs (AMD EPYC, Intel Xeon).", "a film's r²SCAN+rVV10 relaxation in VASP, with steps from PET-MAD, 12 runs (48 to 52 atoms): 327 to 2,246 s each on 16 vCPUs (AMD EPYC, Intel Xeon).", "relaxations with the learned potential PET-MAD, 5 runs (48 to 52 atoms): 35 to 98 s each on 8 vCPUs (Intel Xeon).", "a film's single points in VASP, in r²SCAN+rVV10, r²SCAN, PBEsol and the LDA, with Bader's charges by critic2, 2 runs (48 to 52 atoms): 666 to 730 s each on 16 vCPUs (AMD EPYC).", "a film's one-shot HSE06 single point in VASP, after one in r²SCAN+rVV10, 2 runs (48 to 52 atoms): 679 to 880 s each on 16 vCPUs (AMD EPYC).", "a film's HSE06 single point in VASP, after one in r²SCAN+rVV10, 2 runs (48 to 52 atoms): 4,817 to 6,871 s each on 32 vCPUs (AMD EPYC, Intel Xeon).", "a crystal's single points in VASP, in r²SCAN+rVV10, r²SCAN, PBEsol and the LDA, with Bader's charges by critic2 (12 atoms): 180 s on 8 vCPUs (AMD EPYC).", "a crystal's one-shot HSE06 single point in VASP, after one in r²SCAN+rVV10, 3 runs (12 atoms): 143 to 197 s each on 8 vCPUs (AMD EPYC, Intel Xeon).", "a crystal's HSE06 single point in VASP, after one in r²SCAN+rVV10, 3 runs (12 atoms): 1,148 to 1,358 s each on 32 vCPUs (AMD EPYC).", "a crystal's single points in VASP, in r²SCAN+rVV10, r²SCAN, PBEsol and the LDA, with Bader's charges by critic2, 2 runs (12 atoms): 179 to 240 s each on 16 vCPUs (AMD EPYC).", "a molecule's r²SCAN+rVV10 relaxation in VASP, and its single points in the other functionals (4 atoms): 344 s on 16 vCPUs (Intel Xeon)."]}